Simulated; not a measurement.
{"formula": "Sr(N3)2", "space_group": "Fddd", "property": "the electronic and static permittivities, Born charges and optical vibrations at Γ", "method": {"name": "the dielectric response, starting from the crystal as relaxed in PBEsol", "program": "our DFT code", "run_in": "PBEsol", "as_run": ["Our DFT code calculated the response to a field and the vibrations at Γ by perturbation theory in PBEsol, for the relaxed crystal."], "by_quantity": ["birefringence: PBEsol, of the electrons alone, at long wavelengths; in size", "refractive index: PBEsol, of the electrons alone, at long wavelengths"], "in_general": "Perturbation theory gives the electronic permittivity and, except in most magnets, the Born charges. Where it can't take the ground state's functional, another stands in. Harmonic vibrations give the ions' part. Against measurements, r²SCAN's electronic permittivity was typically 5% off (HSE06's 2%), at worst 31% high or 66% low, and the top frequency 3%. Across 120 crystals, r²SCAN's static permittivity was typically 4% off below 20, and 21% above. Our DFT code gives the electrons' response and force constants. A repeat uses VASP. Our own scripts take slopes where runs give only forces or Berry phases, impose symmetry and sum rules, find the modes, and apply Gonze and Lee's formulas."}, "notes": ["Our DFT code calculated the response to a field and the vibrations at Γ by perturbation theory in PBEsol, for the relaxed crystal."], "values": {"electronic_permittivity": 3.04, "static_permittivity": 6.5, "refractive_index": 1.742, "birefringence": 0.402, "lowest_optical_vibration_at_Γ_in_cm⁻¹": 61, "highest_vibration_at_Γ_without_the_longitudinal_shift_in_cm⁻¹": 2169, "highest_vibration_at_Γ_with_the_longitudinal_shift_in_cm⁻¹": 2230}, "structure": {"origin_choice": 2, "cell": {"a": 6.092, "b": 11.491, "c": 11.724}, "sites": [["Sr", "8a", 0.125, 0.125, 0.125], ["N", "16g", 0.125, 0.125, 0.4998], ["N", "32h", 0.0231, 0.3093, 0.999]], "relaxed_in": "PBEsol", "starting_structure": "a measured one from the Crystallography Open Database"}, "notes_on_the_results": {"notes": ["Electronic permittivity ε∞, with the ions held: 3.70 along a, 3.10 along b and 2.31 along c, with a mean of 3.04. Well below the gap and above the vibrations, the mean gives a refractive index of 1.742, and the birefringence is 0.402.", "Born charges in e, as means over directions: Sr +2.79 (principal values +2.28, +2.82 and +3.28), N1 +1.19 (principal values −0.06, +0.01 and +3.61), N2 −1.29 (principal values −2.71, −0.76 and −0.40).", "Static permittivity, with the ions free and the cell held: 8.33 along a, 6.39 along b and 4.82 along c, with a mean of 6.51. Of the 3.48 that the ions add to the mean, 1.43 comes from the vibration at 178 cm⁻¹ (kinetic energy 52% N and 48% Sr), 0.72 from that at 155 cm⁻¹ (70% N and 30% Sr) and 0.70 from that at 141 cm⁻¹ (56% N and 44% Sr). The polar vibrations' mean frequency, weighted by what each adds and taken over inverse squares, is 170 cm⁻¹.", "Optical vibrations at Γ, without the longitudinal shift, run from 61 to 2169 cm⁻¹, and number 39. The lowest one's kinetic energy is 100% N, and the highest one's 100% N. With the field that a long polar wave brings, the highest frequency in any direction is 2230 cm⁻¹."]}, "run_times": {"this_calculation": ["Our DFT code, PBEsol DFPT Γ-point phonons, permittivity and Born charges with their ground state (14 atoms, 45 k-points, 45-point k-mesh for the density and further k-points of its own for the field's response): 13 s on 16 vCPUs (Intel Xeon)."]}}